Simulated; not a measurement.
{"formula": "InTe", "space_group": "R-3m", "property": "relaxed structure and formation energy", "method": {"name": "r²SCAN+rVV10", "program": "dft", "known_error": "On layered crystals in our tests, it missed measured formation enthalpies by 0.08 eV per atom and volumes by 1.9% on average. Its competing phases and elements may have used any of our builds. Put on one zero, their energies agreed within 0.13 meV per atom in nine of ten, but about one magnetic run in fifty ended in another state."}, "notes": ["A learned potential took the relaxation's first steps, and DFT finished it. No distortion of lower symmetry was looked for, except any that an order of spins or orbitals brings, so the crystal may be unstable against one.", "The values with spin–orbit coupling rest on a further run, with no atom moved. All the others leave it out.", "The hull is built from a list of measured and predicted phases of these elements, in the same method. Most of those were relaxed by a learned potential and then loosely by DFT, which in a few left the potential's cell as it was.", "The formation energy is relative to fcc In and trigonal Te.", "Without spin–orbit coupling, a narrow gap in r²SCAN+rVV10 of a compound of Sb, Te, Hg or Tl can be too wide as well as too narrow."], "caution": "Some of these results are doubtful; see the notes after them.", "structure": {"cell": {"a": 4.317, "c": 26.71}, "sites": [["In", "6c", 0, 0, 0.052], ["Te", "6c", 0, 0, 0.2298]], "relaxed_in": "r²SCAN+rVV10", "before_relaxation": {"source": "a calculated one from the Alexandria database", "space_group": "R-3m", "cell": {"a": 4.393, "c": 27.779}, "sites": [["In", "6c", 0, 0, 0.0507], ["Te", "6c", 0, 0, 0.2329]]}}, "values": {"formation_energy_eV_per_atom": -0.435, "energy_above_hull_meV_per_atom": 0, "cohesive_energy_eV_per_atom": 3.01, "band_gap_eV": 0.61, "gap_is_direct": false, "least_direct_gap_eV": 0.7, "density_g_per_cm3": 5.6, "volume_Å3_per_atom": 35.92, "magnetic_order": "none", "formation_energy_with_spin_orbit_eV_per_atom": -0.431, "band_gap_with_spin_orbit_eV": 0.51, "least_direct_gap_with_spin_orbit_eV": 0.61, "dimensions_of_bonding": 2, "is_polar": false, "nearest_neighbours_Å": {"In–In": 2.78, "In–Te": 2.85}, "neighbours": {"In": "1 In at 2.78 Å and 3 Te at 2.85 Å [InTe₃, with angles of 99°]", "Te": "3 In at 2.85 Å"}, "lowest_mixture_of_other_formulas": [{"formula": "In4Te3", "space_group": "Pnnm", "share_of_atoms": 0.553, "formation_energy_eV_per_atom": -0.377, "structure_is_from": "the Materials Project"}, {"formula": "In7Te10", "space_group": "R32", "share_of_atoms": 0.447, "formation_energy_eV_per_atom": -0.424, "structure_is_from": "the Materials Project"}], "energy_above_that_mixture_meV_per_atom": -37}, "measured": ["Measured on InTe (tetragonal TlSe-type, I4/mcm): band gap 0.4 eV (77 K, scanning tunnelling spectroscopy).", "Measured on InTe (I4/mcm): band gap 0.22 eV (polycrystal, optical absorption).", "Measured on InTe (tetragonal, I4/mcm): density 6.29 g/cm³.", "Measured on InTe (I4/mcm): density 6.29 g/cm³ (298 K).", "Measured on InTe (I4/mcm): formation enthalpy -17.2 kcal/mol, or -0.373 eV/atom (298 K).", "Measured on InTe (I4/mcm): formation enthalpy -17.2 kcal/mol (298 K).", "Measured on InTe (Fm-3m): volume 29.22 Å³/atom (diffraction)."], "notes_on_the_results": {"notes": ["With a gap as narrow as this crystal's, r²SCAN+rVV10 can put the wrong valley lowest, as it does in Ge.", "Through its 3 Te, In shares corners with 6 In (In–Te–In 99°).", "The strongest bonds, judged by their lengths, form layers, and the shortest contact between those is Te–Te at 4.19 Å.", "Another structure of this formula, one built by analogy with a form of InSe, in space group R3m, lies 4 meV per atom below the crystal, which counts as a tie, and has nearly the same volume.", "No moments survive from a start with parallel spins.", "The band gap is indirect, from the zone-boundary point k = (0, 0, 1.5) to the zone-boundary point k = (0.5, 0, 0.5). The least direct gap lies at the zone-boundary point k = (0, 0, 1.5). Here k is in the reciprocal axes of the conventional cell."]}, "run_times": {"relaxation_and_ground_state": ["The learned potential PET-MAD, first guess at the structure, which DFT may not use (4 atoms): 15 s on 4 vCPUs (Intel Xeon).", "r²SCAN+rVV10 single point, 2 runs (4 atoms): 5 s (100 k-points) and 6 s (81 k-points, spin-polarised) on 4 vCPUs (AMD EPYC).", "r²SCAN+rVV10 relaxation, 2 runs (4 atoms): 11 s (81 k-points, 7 steps) and 16 s (338 k-points, 5 steps) on 4 vCPUs (AMD EPYC).", "r²SCAN+rVV10 single point with band energies, 2 runs (4 atoms, 196 k-points): 7 s (bands at 9 k-points) and 10 s (bands at 88 k-points) on 4 vCPUs (AMD EPYC).", "r²SCAN+rVV10+SOC single point with band energies (4 atoms, 100 k-points, bands at 9 k-points): 9 s on 4 vCPUs (AMD EPYC).", "Together these used 5.3 vCPU-minutes."]}}